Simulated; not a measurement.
{"material": "W in Cu", "family": "solutes and stacking faults in copper", "design": {"metal": "Cu", "solute": "W"}, "subject": "A solute's effect on the intrinsic stacking fault of an fcc metal", "method": "The DFT code: r²SCAN with PAW at 420 eV and Gaussian smearing of 0.2 eV, extrapolated to none. Periodic stacks of six close-packed layers of four atoms, with and without an intrinsic fault, have their atoms relaxed in a fixed cell, on a mesh of 15×15×5 k-points, or 17×17×6 in Cu. A solute's volume comes from the stress in a cube of 108 atoms, which the learned potential PET-OMat relaxes first. It has 6×6×6 k-points, or 3×3×3 where a solute off centre leaves too little symmetry, which moved three solutes' volumes by 0.3 to 0.8 Å³. Solutes from Ti to Co, Nb to Ru and Ta to Os are given a starting spin. If PET-OMat finds that a rattle lowers any stack with the solute, all four start from its rattled minima. Those stacks, and the ones with spin in Ag or Au, have 11×11×4 k-points, or 13×13×5 in Cu. Those with Fe or Co have 9×9×3, which moved their unrelaxed slopes by under 0.2 mJ/m². They are also relaxed from four random fillings of that atom's d shell, and the lowest state counts.", "check_against_measurements": {"summary": "Six pure metals' faults were compared with the medians of electron microscopy's values (among them Cockayne 1971, Stobbs 1971, Jenkins 1972, Carter 1977, Mills 1989 and Balk 2001), and the ratio between two of them was about 30% off. Five solutes' slopes were 1.6 mJ/m² off for each at.%, against 2.7 for predicting no change: Sn in Ag (Ruff 1967), and in Cu, where ours were all steeper, Al (Carter 1977 and others), Mn (Phil. Mag. A 56, 161, 1987), Zn (Howie 1961) and Ge (J. Phys. Soc. Japan 18 Suppl. II, 118, 1963), the last two being single alloys of 8 to 10 at.% that we set against other studies' pure Cu. A sixth, Mg in Al (Kritzinger 1967), whose measured change is within its own error, was missed by 36. Those slopes took the pure metal as the zero. After tests in thicker stacks the third layer replaced it, and the same five are then 0.95 mJ/m² off, which is no fresh test. Differences between solutes were tested only within Cu, while nothing checks a solute in Au or the added volume.", "properties": {"slope of the stacking-fault energy": {"bar": "missed, with an error of 1.6 mJ/m² on five solutes in Cu and Ag, which is just at the bar and beats the 2.7 of predicting no change, though counting an imprecise measurement in Al would make both about 15, and the slope's zero has since been changed", "least_change_taken_as_resolved": "2.4 mJ/m² per at.%"}}}, "limits": "All is at 0 K. The solute takes the place of a metal atom and lies at random, so it doesn't gather at the fault, and whether it would dissolve or precipitate isn't tested. Each solute has six images of itself two bond lengths away in its layer, with their spins parallel. The third layer is the slope's zero, which leaves out whatever the solute does from afar, as by swelling the lattice. For six solutes in Cu, five of them picked since their third layer lay far from the pure metal's value, stacks of twelve layers gave slopes within 1.0 mJ/m² of these with their own farthest layer as the zero, and within 2.6 with the pure metal as the zero. All four slopes that were checked in Cu were 0.4 to 1.2 mJ/m² too negative, so the sign of a slope smaller than that is unsure. Lower states are sought only in the stacks with Fe or Co, from four other starts, which may miss one. Any other cell with spin starts from one state.", "values": [{"property": "volume that one dissolved atom adds", "value": 5.811, "unit": "Å³"}, {"property": "stacking-fault energy of the pure metal", "value": 51.074, "unit": "mJ/m²"}, {"property": "slope of the stacking-fault energy", "value": -0.229, "unit": "mJ/m² per at.%"}], "report": "Cu is fcc here, with a = 3.577 Å and a bulk modulus of 163 GPa.\nIn the grain, W (in place of one Cu, 12 neighbours at 2.57 Å and the next at 3.58) changes the volume by +5.81 Å³, or +51% of one Cu atom's. The learned potential PET-OMat relaxed that cell, and r²SCAN relaxed it further.\nAt 0 K, the intrinsic stacking fault of pure Cu costs 51.1 mJ/m². With W as a quarter of the first, second or third layer from the fault, it costs 30.6, 45.5 or 39.5. In so thin a stack the solute's images can shift all three alike, so the third is taken as the zero. A random solution has the first two's differences from it on both sides of the fault, so each at.% changes the fault's energy by -0.23 mJ/m².\nW started with a spin, and keeps 0.6 µB with no fault, and 0.0, 0.6 and 0.6 µB with one.", "cells": [{"cell": "clean grain", "dft_version": "0.2.0", "k_mesh": [6, 6, 6], "energy_eV": -716173.368090774, "stress_GPa": [[-0.0239, 0.0, -0.0], [0.0, -0.0239, -0.0], [-0.0, -0.0, -0.0239]], "total_site_moment_bohr_magnetons": 0.0, "start_made_by": "the ideal lattice", "start_angstrom": {"symbols": ["Cu", "Cu", "Cu", "Cu", "Cu", "Cu", "Cu", "Cu", "Cu", "Cu", "Cu", "Cu", "Cu", "Cu", "Cu", "Cu", "Cu", "Cu", "Cu", "Cu", "Cu", "Cu", "Cu", "Cu", "Cu", "Cu", "Cu", "Cu", "Cu", "Cu", "Cu", "Cu", "Cu", "Cu", "Cu", "Cu", "Cu", "Cu", "Cu", "Cu", "Cu", "Cu", "Cu", "Cu", "Cu", "Cu", "Cu", "Cu", "Cu", "Cu", "Cu", "Cu", "Cu", "Cu", "Cu", "Cu", "Cu", "Cu", "Cu", "Cu", "Cu", "Cu", "Cu", "Cu", "Cu", "Cu", "Cu", "Cu", "Cu", "Cu", "Cu", "Cu", "Cu", "Cu", "Cu", "Cu", "Cu", "Cu", "Cu", "Cu", "Cu", "Cu", "Cu", "Cu", "Cu", "Cu", "Cu", "Cu", "Cu", "Cu", "Cu", "Cu", "Cu", "Cu", "Cu", "Cu", "Cu", "Cu", "Cu", "Cu", "Cu", "Cu", "Cu", "Cu", "Cu", "Cu", "Cu", "Cu"], "cell": [[10.7304, 0.0, 0.0], [0.0, 10.7304, 0.0], [0.0, 0.0, 10.7304]], "positions": [[0.0, 0.0, 0.0], [0.0, 1.7884, 1.7884], [1.7884, 0.0, 1.7884], [1.7884, 1.7884, 0.0], [0.0, 0.0, 3.5768], [0.0, 1.7884, 5.3652], [1.7884, 0.0, 5.3652], [1.7884, 1.7884, 3.5768], [0.0, 0.0, 7.1536], [0.0, 1.7884, 8.942], [1.7884, 0.0, 8.942], [1.7884, 1.7884, 7.1536], [0.0, 3.5768, 0.0], [0.0, 5.3652, 1.7884], [1.7884, 3.5768, 1.7884], [1.7884, 5.3652, 0.0], [0.0, 3.5768, 3.5768], [0.0, 5.3652, 5.3652], [1.7884, 3.5768, 5.3652], [1.7884, 5.3652, 3.5768], [0.0, 3.5768, 7.1536], [0.0, 5.3652, 8.942], [1.7884, 3.5768, 8.942], [1.7884, 5.3652, 7.1536], [0.0, 7.1536, 0.0], [0.0, 8.942, 1.7884], [1.7884, 7.1536, 1.7884], [1.7884, 8.942, 0.0], [0.0, 7.1536, 3.5768], [0.0, 8.942, 5.3652], [1.7884, 7.1536, 5.3652], [1.7884, 8.942, 3.5768], [0.0, 7.1536, 7.1536], [0.0, 8.942, 8.942], [1.7884, 7.1536, 8.942], [1.7884, 8.942, 7.1536], [3.5768, 0.0, 0.0], [3.5768, 1.7884, 1.7884], [5.3652, 0.0, 1.7884], [5.3652, 1.7884, 0.0], [3.5768, 0.0, 3.5768], [3.5768, 1.7884, 5.3652], [5.3652, 0.0, 5.3652], [5.3652, 1.7884, 3.5768], [3.5768, 0.0, 7.1536], [3.5768, 1.7884, 8.942], [5.3652, 0.0, 8.942], [5.3652, 1.7884, 7.1536], [3.5768, 3.5768, 0.0], [3.5768, 5.3652, 1.7884], [5.3652, 3.5768, 1.7884], [5.3652, 5.3652, 0.0], [3.5768, 3.5768, 3.5768], [3.5768, 5.3652, 5.3652], [5.3652, 3.5768, 5.3652], [5.3652, 5.3652, 3.5768], [3.5768, 3.5768, 7.1536], [3.5768, 5.3652, 8.942], [5.3652, 3.5768, 8.942], [5.3652, 5.3652, 7.1536], [3.5768, 7.1536, 0.0], [3.5768, 8.942, 1.7884], [5.3652, 7.1536, 1.7884], [5.3652, 8.942, 0.0], [3.5768, 7.1536, 3.5768], [3.5768, 8.942, 5.3652], [5.3652, 7.1536, 5.3652], [5.3652, 8.942, 3.5768], [3.5768, 7.1536, 7.1536], [3.5768, 8.942, 8.942], [5.3652, 7.1536, 8.942], [5.3652, 8.942, 7.1536], [7.1536, 0.0, 0.0], [7.1536, 1.7884, 1.7884], [8.942, 0.0, 1.7884], [8.942, 1.7884, 0.0], [7.1536, 0.0, 3.5768], [7.1536, 1.7884, 5.3652], [8.942, 0.0, 5.3652], [8.942, 1.7884, 3.5768], [7.1536, 0.0, 7.1536], [7.1536, 1.7884, 8.942], [8.942, 0.0, 8.942], [8.942, 1.7884, 7.1536], [7.1536, 3.5768, 0.0], [7.1536, 5.3652, 1.7884], [8.942, 3.5768, 1.7884], [8.942, 5.3652, 0.0], [7.1536, 3.5768, 3.5768], [7.1536, 5.3652, 5.3652], [8.942, 3.5768, 5.3652], [8.942, 5.3652, 3.5768], [7.1536, 3.5768, 7.1536], [7.1536, 5.3652, 8.942], [8.942, 3.5768, 8.942], [8.942, 5.3652, 7.1536], [7.1536, 7.1536, 0.0], [7.1536, 8.942, 1.7884], [8.942, 7.1536, 1.7884], [8.942, 8.942, 0.0], [7.1536, 7.1536, 3.5768], [7.1536, 8.942, 5.3652], [8.942, 7.1536, 5.3652], [8.942, 8.942, 3.5768], [7.1536, 7.1536, 7.1536], [7.1536, 8.942, 8.942], [8.942, 7.1536, 8.942], [8.942, 8.942, 7.1536]]}, "relaxed_by_dft_angstrom": {"symbols": ["Cu", "Cu", "Cu", "Cu", "Cu", "Cu", "Cu", "Cu", "Cu", "Cu", "Cu", "Cu", "Cu", "Cu", "Cu", "Cu", "Cu", "Cu", "Cu", "Cu", "Cu", "Cu", "Cu", "Cu", "Cu", "Cu", "Cu", "Cu", "Cu", "Cu", "Cu", "Cu", "Cu", "Cu", "Cu", "Cu", "Cu", "Cu", "Cu", "Cu", "Cu", "Cu", "Cu", "Cu", "Cu", "Cu", "Cu", "Cu", "Cu", "Cu", "Cu", "Cu", "Cu", "Cu", "Cu", "Cu", "Cu", "Cu", "Cu", "Cu", "Cu", "Cu", "Cu", "Cu", "Cu", "Cu", "Cu", "Cu", "Cu", "Cu", "Cu", "Cu", "Cu", "Cu", "Cu", "Cu", "Cu", "Cu", "Cu", "Cu", "Cu", "Cu", "Cu", "Cu", "Cu", "Cu", "Cu", "Cu", "Cu", "Cu", "Cu", "Cu", "Cu", "Cu", "Cu", "Cu", "Cu", "Cu", "Cu", "Cu", "Cu", "Cu", "Cu", "Cu", "Cu", "Cu", "Cu", "Cu"], "cell": [[10.7304, 0.0, 0.0], [0.0, 10.7304, 0.0], [0.0, 0.0, 10.7304]], "positions": [[-0.0, -0.0, -0.0], [-0.0, 1.7884, 1.7884], [1.7884, -0.0, 1.7884], [1.7884, 1.7884, -0.0], [-0.0, -0.0, 3.5768], [-0.0, 1.7884, 5.3652], [1.7884, -0.0, 5.3652], [1.7884, 1.7884, 3.5768], [-0.0, -0.0, 7.1536], [-0.0, 1.7884, 8.942], [1.7884, -0.0, 8.942], [1.7884, 1.7884, 7.1536], [-0.0, 3.5768, -0.0], [-0.0, 5.3652, 1.7884], [1.7884, 3.5768, 1.7884], [1.7884, 5.3652, -0.0], [-0.0, 3.5768, 3.5768], [-0.0, 5.3652, 5.3652], [1.7884, 3.5768, 5.3652], [1.7884, 5.3652, 3.5768], [-0.0, 3.5768, 7.1536], [-0.0, 5.3652, 8.942], [1.7884, 3.5768, 8.942], [1.7884, 5.3652, 7.1536], [-0.0, 7.1536, -0.0], [-0.0, 8.942, 1.7884], [1.7884, 7.1536, 1.7884], [1.7884, 8.942, -0.0], [-0.0, 7.1536, 3.5768], [-0.0, 8.942, 5.3652], [1.7884, 7.1536, 5.3652], [1.7884, 8.942, 3.5768], [-0.0, 7.1536, 7.1536], [-0.0, 8.942, 8.942], [1.7884, 7.1536, 8.942], [1.7884, 8.942, 7.1536], [3.5768, -0.0, -0.0], [3.5768, 1.7884, 1.7884], [5.3652, -0.0, 1.7884], [5.3652, 1.7884, -0.0], [3.5768, -0.0, 3.5768], [3.5768, 1.7884, 5.3652], [5.3652, -0.0, 5.3652], [5.3652, 1.7884, 3.5768], [3.5768, -0.0, 7.1536], [3.5768, 1.7884, 8.942], [5.3652, -0.0, 8.942], [5.3652, 1.7884, 7.1536], [3.5768, 3.5768, -0.0], [3.5768, 5.3652, 1.7884], [5.3652, 3.5768, 1.7884], [5.3652, 5.3652, -0.0], [3.5768, 3.5768, 3.5768], [3.5768, 5.3652, 5.3652], [5.3652, 3.5768, 5.3652], [5.3652, 5.3652, 3.5768], [3.5768, 3.5768, 7.1536], [3.5768, 5.3652, 8.942], [5.3652, 3.5768, 8.942], [5.3652, 5.3652, 7.1536], [3.5768, 7.1536, -0.0], [3.5768, 8.942, 1.7884], [5.3652, 7.1536, 1.7884], [5.3652, 8.942, -0.0], [3.5768, 7.1536, 3.5768], [3.5768, 8.942, 5.3652], [5.3652, 7.1536, 5.3652], [5.3652, 8.942, 3.5768], [3.5768, 7.1536, 7.1536], [3.5768, 8.942, 8.942], [5.3652, 7.1536, 8.942], [5.3652, 8.942, 7.1536], [7.1536, -0.0, -0.0], [7.1536, 1.7884, 1.7884], [8.942, -0.0, 1.7884], [8.942, 1.7884, -0.0], [7.1536, -0.0, 3.5768], [7.1536, 1.7884, 5.3652], [8.942, -0.0, 5.3652], [8.942, 1.7884, 3.5768], [7.1536, -0.0, 7.1536], [7.1536, 1.7884, 8.942], [8.942, -0.0, 8.942], [8.942, 1.7884, 7.1536], [7.1536, 3.5768, -0.0], [7.1536, 5.3652, 1.7884], [8.942, 3.5768, 1.7884], [8.942, 5.3652, -0.0], [7.1536, 3.5768, 3.5768], [7.1536, 5.3652, 5.3652], [8.942, 3.5768, 5.3652], [8.942, 5.3652, 3.5768], [7.1536, 3.5768, 7.1536], [7.1536, 5.3652, 8.942], [8.942, 3.5768, 8.942], [8.942, 5.3652, 7.1536], [7.1536, 7.1536, -0.0], [7.1536, 8.942, 1.7884], [8.942, 7.1536, 1.7884], [8.942, 8.942, -0.0], [7.1536, 7.1536, 3.5768], [7.1536, 8.942, 5.3652], [8.942, 7.1536, 5.3652], [8.942, 8.942, 3.5768], [7.1536, 7.1536, 7.1536], [7.1536, 8.942, 8.942], [8.942, 7.1536, 8.942], [8.942, 8.942, 7.1536]]}}, {"cell": "grain with one W", "site": "in place of one Cu, 12 neighbours at 2.57 Å and the next at 3.58", "energy_from_the_grain_eV": 0.0, "dft_version": "0.2.0", "k_mesh": [6, 6, 6], "energy_eV": -719937.2214118827, "stress_GPa": [[-0.7915, 0.0, -0.0], [0.0, -0.7915, -0.0], [-0.0, -0.0, -0.7915]], "total_site_moment_bohr_magnetons": 0.0, "start_made_by": "relaxation in the learned potential PET-OMat", "start_angstrom": {"symbols": ["W", "Cu", "Cu", "Cu", "Cu", "Cu", "Cu", "Cu", "Cu", "Cu", "Cu", "Cu", "Cu", "Cu", "Cu", "Cu", "Cu", "Cu", "Cu", "Cu", "Cu", "Cu", "Cu", "Cu", "Cu", "Cu", "Cu", "Cu", "Cu", "Cu", "Cu", "Cu", "Cu", "Cu", "Cu", "Cu", "Cu", "Cu", "Cu", "Cu", "Cu", "Cu", "Cu", "Cu", "Cu", "Cu", "Cu", "Cu", "Cu", "Cu", "Cu", "Cu", "Cu", "Cu", "Cu", "Cu", "Cu", "Cu", "Cu", "Cu", "Cu", "Cu", "Cu", "Cu", "Cu", "Cu", "Cu", "Cu", "Cu", "Cu", "Cu", "Cu", "Cu", "Cu", "Cu", "Cu", "Cu", "Cu", "Cu", "Cu", "Cu", "Cu", "Cu", "Cu", "Cu", "Cu", "Cu", "Cu", "Cu", "Cu", "Cu", "Cu", "Cu", "Cu", "Cu", "Cu", "Cu", "Cu", "Cu", "Cu", "Cu", "Cu", "Cu", "Cu", "Cu", "Cu", "Cu", "Cu"], "cell": [[10.7304, 0.0, 0.0], [0.0, 10.7304, 0.0], [0.0, 0.0, 10.7304]], "positions": [[0.001142, 0.002503, 0.005775], [0.001142, 1.815783, 1.819055], [1.814421, 0.002503, 1.819055], [1.814421, 1.815783, 0.005775], [0.001142, 0.002503, 3.590564], [0.001142, 1.793497, 5.370975], [1.792135, 0.002503, 5.370975], [1.796237, 1.797598, 3.592407], [0.001142, 0.002503, 7.151387], [0.001142, 1.815783, 8.922896], [1.814421, 0.002503, 8.922896], [1.796237, 1.797598, 7.149543], [0.001142, 3.587292, 0.005775], [0.001142, 5.367703, 1.796769], [1.796237, 3.589135, 1.80087], [1.792135, 5.367703, 0.005775], [0.001142, 3.590861, 3.594133], [0.001142, 5.367703, 5.370975], [1.792708, 3.58326, 5.370975], [1.792708, 5.367703, 3.586532], [0.001142, 3.590861, 7.147818], [0.001142, 5.367703, 8.945181], [1.796237, 3.589135, 8.94108], [1.792708, 5.367703, 7.155418], [0.001142, 7.148115, 0.005775], [0.001142, 8.919624, 1.819055], [1.796237, 7.146271, 1.80087], [1.814421, 8.919624, 0.005775], [0.001142, 7.144546, 3.594133], [0.001142, 8.941909, 5.370975], [1.792708, 7.152146, 5.370975], [1.796237, 8.937808, 3.592407], [0.001142, 7.144546, 7.147818], [0.001142, 8.919624, 8.922896], [1.796237, 7.146271, 8.94108], [1.796237, 8.937808, 7.149543], [3.58593, 0.002503, 0.005775], [3.587774, 1.797598, 1.80087], [5.366342, 0.002503, 1.796769], [5.366342, 1.793497, 0.005775], [3.589499, 0.002503, 3.594133], [3.581899, 1.79407, 5.370975], [5.366342, 0.002503, 5.370975], [5.366342, 1.79407, 3.586532], [3.589499, 0.002503, 7.147818], [3.587774, 1.797598, 8.94108], [5.366342, 0.002503, 8.945181], [5.366342, 1.79407, 7.155418], [3.589499, 3.590861, 0.005775], [3.581899, 5.367703, 1.797342], [5.366342, 3.58326, 1.797342], [5.366342, 5.367703, 0.005775], [3.582001, 3.583362, 3.586634], [3.58076, 5.367703, 5.370975], [5.366342, 3.582122, 5.370975], [5.366342, 5.367703, 3.585394], [3.582001, 3.583362, 7.155316], [3.581899, 5.367703, 8.944608], [5.366342, 3.58326, 8.944608], [5.366342, 5.367703, 7.156556], [3.589499, 7.144546, 0.005775], [3.587774, 8.937808, 1.80087], [5.366342, 7.152146, 1.797342], [5.366342, 8.941909, 0.005775], [3.582001, 7.152044, 3.586634], [3.581899, 8.941336, 5.370975], [5.366342, 7.153284, 5.370975], [5.366342, 8.941336, 3.586532], [3.582001, 7.152044, 7.155316], [3.587774, 8.937808, 8.94108], [5.366342, 7.152146, 8.944608], [5.366342, 8.941336, 7.155418], [7.146753, 0.002503, 0.005775], [7.144909, 1.797598, 1.80087], [8.918262, 0.002503, 1.819055], [8.918262, 1.815783, 0.005775], [7.143184, 0.002503, 3.594133], [7.150784, 1.79407, 5.370975], [8.940548, 0.002503, 5.370975], [8.936446, 1.797598, 3.592407], [7.143184, 0.002503, 7.147818], [7.144909, 1.797598, 8.94108], [8.918262, 0.002503, 8.922896], [8.936446, 1.797598, 7.149543], [7.143184, 3.590861, 0.005775], [7.150784, 5.367703, 1.797342], [8.936446, 3.589135, 1.80087], [8.940548, 5.367703, 0.005775], [7.150683, 3.583362, 3.586634], [7.151923, 5.367703, 5.370975], [8.939975, 3.58326, 5.370975], [8.939975, 5.367703, 3.586532], [7.150683, 3.583362, 7.155316], [7.150784, 5.367703, 8.944608], [8.936446, 3.589135, 8.94108], [8.939975, 5.367703, 7.155418], [7.143184, 7.144546, 0.005775], [7.144909, 8.937808, 1.80087], [8.936446, 7.146271, 1.80087], [8.918262, 8.919624, 0.005775], [7.150683, 7.152044, 3.586634], [7.150784, 8.941336, 5.370975], [8.939975, 7.152146, 5.370975], [8.936446, 8.937808, 3.592407], [7.150683, 7.152044, 7.155316], [7.144909, 8.937808, 8.94108], [8.936446, 7.146271, 8.94108], [8.936446, 8.937808, 7.149543]]}, "relaxed_by_dft_angstrom": {"symbols": ["W", "Cu", "Cu", "Cu", "Cu", "Cu", "Cu", "Cu", "Cu", "Cu", "Cu", "Cu", "Cu", "Cu", "Cu", "Cu", "Cu", "Cu", "Cu", "Cu", "Cu", "Cu", "Cu", "Cu", "Cu", "Cu", "Cu", "Cu", "Cu", "Cu", "Cu", "Cu", "Cu", "Cu", "Cu", "Cu", "Cu", "Cu", "Cu", "Cu", "Cu", "Cu", "Cu", "Cu", "Cu", "Cu", "Cu", "Cu", "Cu", "Cu", "Cu", "Cu", "Cu", "Cu", "Cu", "Cu", "Cu", "Cu", "Cu", "Cu", "Cu", "Cu", "Cu", "Cu", "Cu", "Cu", "Cu", "Cu", "Cu", "Cu", "Cu", "Cu", "Cu", "Cu", "Cu", "Cu", "Cu", "Cu", "Cu", "Cu", "Cu", "Cu", "Cu", "Cu", "Cu", "Cu", "Cu", "Cu", "Cu", "Cu", "Cu", "Cu", "Cu", "Cu", "Cu", "Cu", "Cu", "Cu", "Cu", "Cu", "Cu", "Cu", "Cu", "Cu", "Cu", "Cu", "Cu", "Cu"], "cell": [[10.7304, 0.0, 0.0], [0.0, 10.7304, 0.0], [0.0, 0.0, 10.7304]], "positions": [[0.001142, 0.002503, 0.005775], [0.001142, 1.819637, 1.822909], [1.818275, 0.002503, 1.822909], [1.818275, 1.819637, 0.005775], [0.001142, 0.002503, 3.587692], [0.001142, 1.792712, 5.370975], [1.79135, 0.002503, 5.370975], [1.795802, 1.797163, 3.592151], [0.001142, 0.002503, 7.154258], [0.001142, 1.819637, 8.919041], [1.818275, 0.002503, 8.919041], [1.795802, 1.797163, 7.149799], [0.001142, 3.58442, 0.005775], [0.001142, 5.367703, 1.795984], [1.795802, 3.588879, 1.800435], [1.79135, 5.367703, 0.005775], [0.001142, 3.591684, 3.594956], [0.001142, 5.367703, 5.370975], [1.793, 3.582814, 5.370975], [1.793, 5.367703, 3.586086], [0.001142, 3.591684, 7.146994], [0.001142, 5.367703, 8.945967], [1.795802, 3.588879, 8.941515], [1.793, 5.367703, 7.155864], [0.001142, 7.150986, 0.005775], [0.001142, 8.915769, 1.822909], [1.795802, 7.146527, 1.800435], [1.818275, 8.915769, 0.005775], [0.001142, 7.143722, 3.594956], [0.001142, 8.942695, 5.370975], [1.793, 7.152592, 5.370975], [1.795802, 8.938243, 3.592151], [0.001142, 7.143722, 7.146994], [0.001142, 8.915769, 8.919041], [1.795802, 7.146527, 8.941515], [1.795802, 8.938243, 7.149799], [3.583059, 0.002503, 0.005775], [3.587518, 1.797163, 1.800435], [5.366342, 0.002503, 1.795984], [5.366342, 1.792712, 0.005775], [3.590323, 0.002503, 3.594956], [3.581453, 1.794362, 5.370975], [5.366342, 0.002503, 5.370975], [5.366342, 1.794362, 3.586086], [3.590323, 0.002503, 7.146994], [3.587518, 1.797163, 8.941515], [5.366342, 0.002503, 8.945967], [5.366342, 1.794362, 7.155864], [3.590323, 3.591684, 0.005775], [3.581453, 5.367703, 1.797634], [5.366342, 3.582814, 1.797634], [5.366342, 5.367703, 0.005775], [3.581054, 3.582415, 3.585687], [3.580719, 5.367703, 5.370975], [5.366342, 3.58208, 5.370975], [5.366342, 5.367703, 3.585352], [3.581054, 3.582415, 7.156263], [3.581453, 5.367703, 8.944316], [5.366342, 3.582814, 8.944316], [5.366342, 5.367703, 7.156598], [3.590323, 7.143722, 0.005775], [3.587518, 8.938243, 1.800435], [5.366342, 7.152592, 1.797634], [5.366342, 8.942695, 0.005775], [3.581054, 7.152991, 3.585687], [3.581453, 8.941044, 5.370975], [5.366342, 7.153326, 5.370975], [5.366342, 8.941044, 3.586086], [3.581054, 7.152991, 7.156263], [3.587518, 8.938243, 8.941515], [5.366342, 7.152592, 8.944316], [5.366342, 8.941044, 7.155864], [7.149625, 0.002503, 0.005775], [7.145166, 1.797163, 1.800435], [8.914408, 0.002503, 1.822909], [8.914408, 1.819637, 0.005775], [7.142361, 0.002503, 3.594956], [7.151231, 1.794362, 5.370975], [8.941333, 0.002503, 5.370975], [8.936882, 1.797163, 3.592151], [7.142361, 0.002503, 7.146994], [7.145166, 1.797163, 8.941515], [8.914408, 0.002503, 8.919041], [8.936882, 1.797163, 7.149799], [7.142361, 3.591684, 0.005775], [7.151231, 5.367703, 1.797634], [8.936882, 3.588879, 1.800435], [8.941333, 5.367703, 0.005775], [7.151629, 3.582415, 3.585687], [7.151965, 5.367703, 5.370975], [8.939683, 3.582814, 5.370975], [8.939683, 5.367703, 3.586086], [7.151629, 3.582415, 7.156263], [7.151231, 5.367703, 8.944316], [8.936882, 3.588879, 8.941515], [8.939683, 5.367703, 7.155864], [7.142361, 7.143722, 0.005775], [7.145166, 8.938243, 1.800435], [8.936882, 7.146527, 1.800435], [8.914408, 8.915769, 0.005775], [7.151629, 7.152991, 3.585687], [7.151231, 8.941044, 5.370975], [8.939683, 7.152592, 5.370975], [8.936882, 8.938243, 3.592151], [7.151629, 7.152991, 7.156263], [7.145166, 8.938243, 8.941515], [8.936882, 7.146527, 8.941515], [8.936882, 8.938243, 7.149799]]}}, {"cell": "close-packed stack, pure, with no fault", "dft_version": "0.2.0", "k_mesh": [17, 17, 6], "energy_eV": -159149.63501118048, "stress_GPa": [[0.0188, -0.0, 0.0], [-0.0, 0.0188, -0.0], [0.0, -0.0, -0.026]], "total_site_moment_bohr_magnetons": 0.0, "start_made_by": "the ideal lattice", "start_angstrom": {"symbols": ["Cu", "Cu", "Cu", "Cu", "Cu", "Cu", "Cu", "Cu", "Cu", "Cu", "Cu", "Cu", "Cu", "Cu", "Cu", "Cu", "Cu", "Cu", "Cu", "Cu", "Cu", "Cu", "Cu", "Cu"], "cell": [[5.058642, -0.0, 0.0], [2.529321, 4.380912, 0.0], [0.0, -0.0, 12.391091]], "positions": [[0.0, 0.0, 0.0], [1.26466, 2.190456, 0.0], [2.529321, -0.0, 0.0], [3.793981, 2.190456, 0.0], [1.26466, 0.730152, 2.065182], [2.529321, 2.920608, 2.065182], [3.793981, 0.730152, 2.065182], [5.058642, 2.920608, 2.065182], [2.529321, 1.460304, 4.130364], [3.793981, 3.65076, 4.130364], [5.058642, 1.460304, 4.130364], [6.323302, 3.65076, 4.130364], [3.793981, 2.190456, 6.195546], [2.529321, -0.0, 6.195546], [1.26466, 2.190456, 6.195546], [0.0, -0.0, 6.195546], [5.058642, 2.920608, 8.260728], [3.793981, 0.730152, 8.260728], [2.529321, 2.920608, 8.260728], [1.26466, 0.730152, 8.260728], [6.323302, 3.65076, 10.32591], [5.058642, 1.460304, 10.32591], [3.793981, 3.65076, 10.32591], [2.529321, 1.460304, 10.32591]]}, "relaxed_by_dft_angstrom": {"symbols": ["Cu", "Cu", "Cu", "Cu", "Cu", "Cu", "Cu", "Cu", "Cu", "Cu", "Cu", "Cu", "Cu", "Cu", "Cu", "Cu", "Cu", "Cu", "Cu", "Cu", "Cu", "Cu", "Cu", "Cu"], "cell": [[5.058642, 0.0, 0.0], [2.529321, 4.380912, 0.0], [0.0, 0.0, 12.391091]], "positions": [[-0.0, -0.0, 0.0], [1.26466, 2.190456, 0.0], [2.529321, -0.0, 0.0], [3.793981, 2.190456, 0.0], [1.26466, 0.730152, 2.065182], [2.529321, 2.920608, 2.065182], [3.793981, 0.730152, 2.065182], [5.058642, 2.920608, 2.065182], [2.529321, 1.460304, 4.130364], [3.793981, 3.65076, 4.130364], [5.058642, 1.460304, 4.130364], [6.323302, 3.65076, 4.130364], [3.793981, 2.190456, 6.195546], [2.529321, -0.0, 6.195546], [1.26466, 2.190456, 6.195546], [-0.0, -0.0, 6.195546], [5.058642, 2.920608, 8.260728], [3.793981, 0.730152, 8.260728], [2.529321, 2.920608, 8.260728], [1.26466, 0.730152, 8.260728], [6.323302, 3.65076, 10.32591], [5.058642, 1.460304, 10.32591], [3.793981, 3.65076, 10.32591], [2.529321, 1.460304, 10.32591]]}}, {"cell": "close-packed stack, pure, with a fault", "dft_version": "0.2.0", "k_mesh": [17, 17, 6], "energy_eV": -159149.56436518327, "stress_GPa": [[0.0863, -0.001, 0.0045], [-0.001, 0.0851, -0.0026], [0.0045, -0.0026, -0.3107]], "total_site_moment_bohr_magnetons": 0.0, "start_made_by": "the ideal lattice", "start_angstrom": {"symbols": ["Cu", "Cu", "Cu", "Cu", "Cu", "Cu", "Cu", "Cu", "Cu", "Cu", "Cu", "Cu", "Cu", "Cu", "Cu", "Cu", "Cu", "Cu", "Cu", "Cu", "Cu", "Cu", "Cu", "Cu"], "cell": [[5.058642, -0.0, 0.0], [2.529321, 4.380912, 0.0], [-1.26466, 0.730152, 12.391091]], "positions": [[0.0, 0.0, 0.0], [1.26466, 2.190456, 0.0], [2.529321, -0.0, 0.0], [3.793981, 2.190456, 0.0], [1.26466, 0.730152, 2.065182], [2.529321, 2.920608, 2.065182], [3.793981, 0.730152, 2.065182], [5.058642, 2.920608, 2.065182], [2.529321, 1.460304, 4.130364], [3.793981, 3.65076, 4.130364], [5.058642, 1.460304, 4.130364], [6.323302, 3.65076, 4.130364], [3.793981, 2.190456, 6.195546], [5.058642, 4.380912, 6.195546], [1.26466, 2.190456, 6.195546], [2.529321, 4.380912, 6.195546], [5.058642, 2.920608, 8.260728], [3.793981, 0.730152, 8.260728], [2.529321, 2.920608, 8.260728], [1.26466, 0.730152, 8.260728], [1.26466, 3.65076, 10.32591], [0.0, 1.460304, 10.32591], [3.793981, 3.65076, 10.32591], [2.529321, 1.460304, 10.32591]]}, "relaxed_by_dft_angstrom": {"symbols": ["Cu", "Cu", "Cu", "Cu", "Cu", "Cu", "Cu", "Cu", "Cu", "Cu", "Cu", "Cu", "Cu", "Cu", "Cu", "Cu", "Cu", "Cu", "Cu", "Cu", "Cu", "Cu", "Cu", "Cu"], "cell": [[5.058642, 0.0, 0.0], [2.529321, 4.380912, 0.0], [-1.26466, 0.730152, 12.391091]], "positions": [[2.9e-05, -1.7e-05, 0.003569], [1.264689, 2.190439, 0.003569], [2.52935, -1.7e-05, 0.003569], [3.79401, 2.190439, 0.003569], [1.264682, 0.730139, 2.069665], [2.529342, 2.920595, 2.069665], [3.794003, 0.730139, 2.069665], [5.058663, 2.920595, 2.069665], [2.52933, 1.460299, 4.131481], [3.793991, 3.650755, 4.131481], [5.058651, 1.460299, 4.131481], [6.323312, 3.650755, 4.131481], [3.793972, 2.190461, 6.194429], [5.058632, 4.380917, 6.194429], [1.264651, 2.190461, 6.194429], [2.529311, 4.380917, 6.194429], [5.05862, 2.920621, 8.256245], [3.79396, 0.730165, 8.256245], [2.529299, 2.920621, 8.256245], [1.264639, 0.730165, 8.256245], [1.264631, 3.650777, 10.322341], [-2.9e-05, 1.460321, 10.322341], [3.793952, 3.650777, 10.322341], [2.529292, 1.460321, 10.322341]]}}, {"cell": "close-packed stack, one W, with no fault", "dft_version": "0.2.0", "k_mesh": [17, 17, 6], "energy_eV": -162913.10620174938, "stress_GPa": [[-0.6179, -0.0, -0.0], [-0.0, -0.6179, -0.0], [-0.0, -0.0, -0.1741]], "total_site_moment_bohr_magnetons": 1.05, "start_made_by": "the ideal lattice", "start_angstrom": {"symbols": ["W", "Cu", "Cu", "Cu", "Cu", "Cu", "Cu", "Cu", "Cu", "Cu", "Cu", "Cu", "Cu", "Cu", "Cu", "Cu", "Cu", "Cu", "Cu", "Cu", "Cu", "Cu", "Cu", "Cu"], "cell": [[5.093997, -0.0, 0.0], [2.546999, 4.411531, 0.0], [0.0, 0.0, 12.477694]], "positions": [[0.0, 0.0, 0.0], [1.273499, 2.205766, 0.0], [2.546999, -0.0, 0.0], [3.820498, 2.205766, 0.0], [1.273499, 0.735255, 2.079616], [2.546999, 2.941021, 2.079616], [3.820498, 0.735255, 2.079616], [5.093997, 2.941021, 2.079616], [2.546999, 1.47051, 4.159231], [3.820498, 3.676276, 4.159231], [5.093997, 1.47051, 4.159231], [6.367497, 3.676276, 4.159231], [3.820498, 2.205766, 6.238847], [2.546999, 0.0, 6.238847], [1.273499, 2.205766, 6.238847], [0.0, 0.0, 6.238847], [5.093997, 2.941021, 8.318463], [3.820498, 0.735255, 8.318463], [2.546999, 2.941021, 8.318463], [1.273499, 0.735255, 8.318463], [6.367497, 3.676276, 10.398078], [5.093997, 1.47051, 10.398078], [3.820498, 3.676276, 10.398078], [2.546999, 1.47051, 10.398078]]}, "relaxed_by_dft_angstrom": {"symbols": ["W", "Cu", "Cu", "Cu", "Cu", "Cu", "Cu", "Cu", "Cu", "Cu", "Cu", "Cu", "Cu", "Cu", "Cu", "Cu", "Cu", "Cu", "Cu", "Cu", "Cu", "Cu", "Cu", "Cu"], "cell": [[5.093997, 0.0, 0.0], [2.546999, 4.411531, 0.0], [0.0, 0.0, 12.477694]], "positions": [[0.0, 0.0, 0.0], [1.2735, 2.205766, -0.0], [2.546998, 0.0, 0.0], [3.820498, 2.205766, 0.0], [1.282574, 0.740495, 2.129748], [2.546999, 2.930542, 2.129748], [3.811423, 0.740495, 2.129748], [5.093997, 2.941021, 2.080353], [2.546999, 1.47051, 4.200313], [3.825605, 3.673328, 4.175118], [5.093997, 1.476407, 4.175118], [6.36239, 3.673328, 4.175118], [3.820498, 2.205766, 6.238847], [2.546998, 0.0, 6.238847], [1.2735, 2.205766, 6.238847], [0.0, 0.0, 6.238847], [5.093997, 2.941021, 8.277381], [3.815391, 0.738204, 8.302576], [2.546999, 2.935124, 8.302576], [1.278606, 0.738204, 8.302576], [6.358422, 3.671037, 10.347946], [5.093997, 1.480989, 10.347946], [3.829573, 3.671037, 10.347946], [2.546999, 1.47051, 10.397341]]}}, {"cell": "close-packed stack, one W in layer 1 from a fault", "dft_version": "0.2.0", "k_mesh": [17, 17, 6], "energy_eV": -162913.06327451678, "stress_GPa": [[-0.628, 0.0055, -0.2175], [0.0055, -0.6216, 0.1256], [-0.2175, 0.1256, 0.2317]], "total_site_moment_bohr_magnetons": 0.01, "start_made_by": "the ideal lattice", "start_angstrom": {"symbols": ["W", "Cu", "Cu", "Cu", "Cu", "Cu", "Cu", "Cu", "Cu", "Cu", "Cu", "Cu", "Cu", "Cu", "Cu", "Cu", "Cu", "Cu", "Cu", "Cu", "Cu", "Cu", "Cu", "Cu"], "cell": [[5.093997, -0.0, 0.0], [2.546999, 4.411531, 0.0], [-1.273499, 0.735255, 12.477694]], "positions": [[0.0, 0.0, 0.0], [1.273499, 2.205766, 0.0], [2.546999, -0.0, 0.0], [3.820498, 2.205766, 0.0], [1.273499, 0.735255, 2.079616], [2.546999, 2.941021, 2.079616], [3.820498, 0.735255, 2.079616], [5.093997, 2.941021, 2.079616], [2.546999, 1.47051, 4.159231], [3.820498, 3.676276, 4.159231], [5.093997, 1.47051, 4.159231], [6.367497, 3.676276, 4.159231], [3.820498, 2.205766, 6.238847], [5.093997, 4.411531, 6.238847], [1.273499, 2.205766, 6.238847], [2.546999, 4.411531, 6.238847], [5.093997, 2.941021, 8.318463], [3.820498, 0.735255, 8.318463], [2.546999, 2.941021, 8.318463], [1.273499, 0.735255, 8.318463], [1.273499, 3.676276, 10.398078], [0.0, 1.47051, 10.398078], [3.820498, 3.676276, 10.398078], [2.546999, 1.47051, 10.398078]]}, "relaxed_by_dft_angstrom": {"symbols": ["W", "Cu", "Cu", "Cu", "Cu", "Cu", "Cu", "Cu", "Cu", "Cu", "Cu", "Cu", "Cu", "Cu", "Cu", "Cu", "Cu", "Cu", "Cu", "Cu", "Cu", "Cu", "Cu", "Cu"], "cell": [[5.093997, 0.0, 0.0], [2.546999, 4.411531, 0.0], [-1.273499, 0.735255, 12.477694]], "positions": [[-0.000286, 0.000165, -0.003874], [1.308859, 2.185351, 0.003408], [2.546617, 0.041884, 0.005593], [3.784035, 2.185154, 0.005593], [1.278314, 0.742517, 2.134786], [2.543117, 2.933221, 2.134786], [3.806776, 0.743178, 2.136841], [5.090812, 2.94286, 2.056022], [2.54221, 1.473275, 4.209854], [3.82523, 3.673544, 4.175754], [5.092727, 1.480431, 4.168714], [6.35827, 3.672415, 4.168714], [3.825272, 2.205193, 6.240795], [5.09688, 4.407683, 6.240795], [1.267758, 2.209081, 6.23877], [2.544093, 4.413209, 6.230336], [5.091258, 2.942602, 8.300143], [3.823717, 0.733397, 8.301187], [2.551329, 2.940663, 8.2879], [1.275974, 0.731684, 8.2879], [1.280312, 3.661887, 10.345129], [0.015867, 1.471805, 10.345129], [3.824192, 3.674143, 10.416951], [2.542629, 1.473033, 10.345718]]}}, {"cell": "close-packed stack, one W in layer 2 from a fault", "dft_version": "0.2.0", "k_mesh": [17, 17, 6], "energy_eV": -162913.04242960096, "stress_GPa": [[-0.7645, 0.0088, -0.1847], [0.0088, -0.7542, 0.1066], [-0.1847, 0.1066, 0.0859]], "total_site_moment_bohr_magnetons": 1.03, "start_made_by": "the ideal lattice", "start_angstrom": {"symbols": ["Cu", "Cu", "Cu", "Cu", "W", "Cu", "Cu", "Cu", "Cu", "Cu", "Cu", "Cu", "Cu", "Cu", "Cu", "Cu", "Cu", "Cu", "Cu", "Cu", "Cu", "Cu", "Cu", "Cu"], "cell": [[5.093997, -0.0, 0.0], [2.546999, 4.411531, 0.0], [-1.273499, 0.735255, 12.477694]], "positions": [[0.0, 0.0, 0.0], [1.273499, 2.205766, 0.0], [2.546999, -0.0, 0.0], [3.820498, 2.205766, 0.0], [1.273499, 0.735255, 2.079616], [2.546999, 2.941021, 2.079616], [3.820498, 0.735255, 2.079616], [5.093997, 2.941021, 2.079616], [2.546999, 1.47051, 4.159231], [3.820498, 3.676276, 4.159231], [5.093997, 1.47051, 4.159231], [6.367497, 3.676276, 4.159231], [3.820498, 2.205766, 6.238847], [5.093997, 4.411531, 6.238847], [1.273499, 2.205766, 6.238847], [2.546999, 4.411531, 6.238847], [5.093997, 2.941021, 8.318463], [3.820498, 0.735255, 8.318463], [2.546999, 2.941021, 8.318463], [1.273499, 0.735255, 8.318463], [1.273499, 3.676276, 10.398078], [0.0, 1.47051, 10.398078], [3.820498, 3.676276, 10.398078], [2.546999, 1.47051, 10.398078]]}, "relaxed_by_dft_angstrom": {"symbols": ["Cu", "Cu", "Cu", "Cu", "W", "Cu", "Cu", "Cu", "Cu", "Cu", "Cu", "Cu", "Cu", "Cu", "Cu", "Cu", "Cu", "Cu", "Cu", "Cu", "Cu", "Cu", "Cu", "Cu"], "cell": [[5.093997, 0.0, 0.0], [2.546999, 4.411531, 0.0], [-1.273499, 0.735255, 12.477694]], "positions": [[-0.012856, -0.0025, -0.042647], [1.269236, 2.218149, -0.042647], [2.554589, -0.004382, -0.04663], [3.819085, 2.206581, -0.003791], [1.273536, 0.735234, 2.080158], [2.547083, 2.940972, 2.083494], [3.82025, 0.735851, 2.083865], [5.093358, 2.940938, 2.083865], [2.558376, 1.47338, 4.208968], [3.823702, 3.664988, 4.208968], [5.085928, 1.475169, 4.211425], [6.367451, 3.676302, 4.160004], [3.819611, 2.206278, 6.280994], [5.099849, 4.408153, 6.262957], [1.275931, 2.211705, 6.248285], [2.543071, 4.406455, 6.248285], [5.098901, 2.936974, 8.315393], [3.826454, 0.733032, 8.315393], [2.543289, 2.943163, 8.317246], [1.269591, 0.737512, 8.308861], [1.275368, 3.675197, 10.375738], [-0.000146, 1.470595, 10.382713], [3.817, 3.673902, 10.368022], [2.547305, 1.474727, 10.368022]]}}, {"cell": "close-packed stack, one W in layer 3 from a fault", "dft_version": "0.2.0", "k_mesh": [17, 17, 6], "energy_eV": -162913.05084639622, "stress_GPa": [[-0.7569, 0.0001, -0.1867], [0.0001, -0.7568, 0.1078], [-0.1867, 0.1078, 0.0672]], "total_site_moment_bohr_magnetons": 1.06, "start_made_by": "the ideal lattice", "start_angstrom": {"symbols": ["Cu", "Cu", "Cu", "Cu", "Cu", "Cu", "Cu", "Cu", "W", "Cu", "Cu", "Cu", "Cu", "Cu", "Cu", "Cu", "Cu", "Cu", "Cu", "Cu", "Cu", "Cu", "Cu", "Cu"], "cell": [[5.093997, -0.0, 0.0], [2.546999, 4.411531, 0.0], [-1.273499, 0.735255, 12.477694]], "positions": [[0.0, 0.0, 0.0], [1.273499, 2.205766, 0.0], [2.546999, -0.0, 0.0], [3.820498, 2.205766, 0.0], [1.273499, 0.735255, 2.079616], [2.546999, 2.941021, 2.079616], [3.820498, 0.735255, 2.079616], [5.093997, 2.941021, 2.079616], [2.546999, 1.47051, 4.159231], [3.820498, 3.676276, 4.159231], [5.093997, 1.47051, 4.159231], [6.367497, 3.676276, 4.159231], [3.820498, 2.205766, 6.238847], [5.093997, 4.411531, 6.238847], [1.273499, 2.205766, 6.238847], [2.546999, 4.411531, 6.238847], [5.093997, 2.941021, 8.318463], [3.820498, 0.735255, 8.318463], [2.546999, 2.941021, 8.318463], [1.273499, 0.735255, 8.318463], [1.273499, 3.676276, 10.398078], [0.0, 1.47051, 10.398078], [3.820498, 3.676276, 10.398078], [2.546999, 1.47051, 10.398078]]}, "relaxed_by_dft_angstrom": {"symbols": ["Cu", "Cu", "Cu", "Cu", "Cu", "Cu", "Cu", "Cu", "W", "Cu", "Cu", "Cu", "Cu", "Cu", "Cu", "Cu", "Cu", "Cu", "Cu", "Cu", "Cu", "Cu", "Cu", "Cu"], "cell": [[5.093997, 0.0, 0.0], [2.546999, 4.411531, 0.0], [-1.273499, 0.735255, 12.477694]], "positions": [[-0.000289, 0.000167, -0.039631], [1.268254, 2.208794, -0.018521], [2.545556, -0.004709, -0.00849], [3.823855, 2.209369, -0.00849], [1.261371, 0.732397, 2.035389], [2.54341, 2.952953, 2.035389], [3.827833, 0.73102, 2.032185], [5.09326, 2.941446, 2.082997], [2.546882, 1.470578, 4.16026], [3.820289, 3.676396, 4.159821], [5.093825, 1.470629, 4.159406], [6.367308, 3.676366, 4.159406], [3.832289, 2.208678, 6.286787], [5.09737, 4.399863, 6.286787], [1.265288, 2.210507, 6.288696], [2.546909, 4.411583, 6.237557], [5.093194, 2.941485, 8.357265], [3.826328, 0.731889, 8.340065], [2.549327, 2.946744, 8.324793], [1.269707, 0.730377, 8.324793], [1.278388, 3.67035, 10.395536], [0.007577, 1.46924, 10.395536], [3.81669, 3.678475, 10.397463], [2.541338, 1.473778, 10.391939]]}}], "run_times": ["r²SCAN equation of state in the DFT code (1 atoms): 16 s on 16 vCPUs (Intel Xeon).", "vibrations with the learned potential PET-OMat (108 atoms): 66 s on 16 vCPUs (Intel Xeon).", "search for sites, and vibrations, with the learned potential PET-OMat (108 atoms): 135 s on 16 vCPUs (AMD EPYC).", "r²SCAN relaxation, 3 runs (24 to 108 atoms): 39 to 3,876 s each on 16 vCPUs (AMD EPYC, Intel Xeon).", "r²SCAN relaxation, 5 runs (24 atoms): 69 to 2,184 s each on 60 vCPUs (AMD EPYC).", "search for states of lower symmetry with the learned potential PET-OMat (24 atoms): 17 s on 16 vCPUs (Intel Xeon)."]}